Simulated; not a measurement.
{"formula": "CaAg4ZnGa2", "space_group": "R-3m", "property": "Bader charges", "method": {"name": "r²SCAN, with Bader's analysis of the density", "program": "our DFT code", "known_error": "In our tests on over 100 crystals, our DFT code's and VASP's mean charges of an element differed by 0.01 e in the median, and by about 0.3 e at most, in perchlorates, where our DFT code's match a calculation with all the electrons."}, "notes": ["Sites are numbered by element in the order of the structure's list, and are given only where an element's atoms differ by 0.05 e or more.", "A Bader charge is not an oxidation state: in a salt it's usually smaller, and in an alloy it also counts how the atoms share the space.", "Our own script averages the atoms' charges, and gives any maximum of the density on a bond between two like atoms of a non-metal or metalloid to those atoms.", "Electrons between the atoms, as in an electride, count as an atom's unless the density has a maximum there."], "structure": {"cell": {"a": 4.476, "c": 26.256}, "sites": [["Ca", "3a", 0, 0, 0], ["Ag", "6c", 0, 0, 0.1346], ["Ag", "6c", 0, 0, 0.4028], ["Zn", "3b", 0, 0, 0.5], ["Ga", "6c", 0, 0, 0.2519]], "relaxed_in": "r²SCAN", "starting_structure": "a calculated one from the Alexandria database"}, "values": {"mean_charges_e": {"Ca": 1.41, "Ag": -0.44, "Zn": 0.32, "Ga": 0.01}, "charges_of_unlike_sites_e": {"Ag1": -0.21, "Ag2": -0.66}, "mean_basin_volumes_Å3": {"Ca": 14.4, "Ag": 21.4, "Zn": 13.2, "Ga": 19.4}}, "ground_state": {"method": "r²SCAN", "program": "our DFT code", "energy_above_hull_meV_per_atom": 126, "magnetic_order": "none"}, "run_times": {"this_property": ["Our DFT code, r²SCAN single point with Bader charges (8 atoms, 722 k-points): 24 s on 4 vCPUs (Intel Xeon)."]}}